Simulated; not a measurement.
{"formula": "Ti8MnPd3", "space_group": "P4/mmm", "property": "Bader charges", "method": {"name": "r²SCAN, with Bader's analysis of an all-electron density by linearised augmented plane waves (LAPW), on the structure that was relaxed by PAW", "program": "The DFT code, after a first analysis in the DFT code", "known_error": "LAPW is used since a first analysis by PAW showed a very flat density between the atoms. There a small change of the density can create, remove or multiply the electrons outside the atoms, and the DFT code warns that even a small error or strain can change an atom's charge by over 1 e. We give no figure for LAPW's own error, and these values are for one functional, one volume and one k-mesh, and for its default basis. A larger basis can still change or remove a faint maximum."}, "notes": ["Sites are numbered by element in the order of the structure's list, and are given only where an element's atoms differ by 0.05 e or more.", "A Bader charge is not an oxidation state: in a salt it's usually smaller, and in an alloy it also counts how the atoms share the space.", "Our own script averages the atoms' charges, and gives any maximum of the density on a bond between two like atoms of a non-metal or metalloid to those atoms.", "Electrons between the atoms, as in an electride, count as an atom's unless the density has a maximum there.", "The remaining notes are on the crystal's structure and ground state.", "r²SCAN can give a metal moments that are too large, or that the real one lacks, and can choose the wrong order."], "caution": "The crystal's structure or ground state is in some doubt; see the notes after the results.", "structure": {"cell": {"a": 3.112, "c": 19.569}, "sites": [["Ti", "2g", 0, 0, 0.1643], ["Ti", "2g", 0, 0, 0.3302], ["Ti", "2h", 0.5, 0.5, 0.0765], ["Ti", "2h", 0.5, 0.5, 0.417], ["Mn", "1a", 0, 0, 0], ["Pd", "1b", 0, 0, 0.5], ["Pd", "2h", 0.5, 0.5, 0.2476]], "relaxed_in": "r²SCAN", "starting_structure": "a calculated one, made by putting other elements into a structure from the Materials Project or the Crystallography Open Database and relaxing it with the learned potential PET-OMat"}, "values": {"mean_charges_e": {"Ti": 0.76, "Mn": -1.12, "Pd": -1.51}, "charges_of_unlike_sites_e": {"Ti1": 0.59, "Ti2": 0.86, "Ti3": 0.73, "Ti4": 0.85}, "mean_basin_volumes_Å3": {"Ti": 13.0, "Mn": 18.5, "Pd": 21.7}, "electrons_outside_the_atoms_per_formula_unit": 0.42}, "ground_state": {"method": "r²SCAN", "program": "dft", "energy_above_hull_meV_per_atom": 23, "magnetic_order": "antiferromagnetic", "kind_of_order_is_decided_in_this_method": false}, "notes_on_the_results": {"notes": ["The density has maxima away from the nuclei, whose 0.42 electrons per formula unit belong to no atom.", "Those maxima are faint: on the way to a nearby nucleus the density falls by at most 0.42%. The charges of a formula unit's atoms add up to the electrons outside the atoms, and so depend on them too.", "Without the faint maxima, the charge of one of Ti's sites would be about 0.11 e lower, by a rough estimate that shares each maximum equally among its nearest atoms.", "No other run in this record confirms LAPW's figures.", "The LAPW run was spin-polarised, and its cell of 24 atoms ended with an absolute magnetisation of 9.62 μB, for the first analysis's 9.54.", "The remaining notes are on the crystal's structure and ground state.", "The magnetic order is undecided, since the lowest states are too close to rank with confidence."]}, "run_times": {"this_property": ["r²SCAN single point with Bader charges (24 atoms, 242 k-points, spin-polarised): 97 s on 16 vCPUs (AMD EPYC).", "r²SCAN all-electron LAPW single point with Bader charges (24 atoms, 242 k-points, spin-polarised): 5.3 min on 16 vCPUs (Intel Xeon).", "Together these used 1.8 vCPU-hours."]}}